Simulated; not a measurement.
{"material": "amorphous Si₅₇C₃₇H₆ at 2.329 g/cm³", "family": "covalent amorphous films", "design": {"base": "Si", "second": "H", "second_percent": 6, "third": "C", "third_percent": 37, "fourth": null, "fourth_percent": 0, "packing": 94}, "nominal_atomic_percent": {"C": 37.0, "H": 6.0, "Si": 57.0}, "method": "One cell of this glass, which learned potentials quenched from the melt and DFT then relaxed. One cell's values scatter about the glass's. Springs hindered gas molecules from forming while it was hot, and where there is Si they also hinder any O from bonding to C or H. The density is an input. So fast a quench leaves far more dangling bonds than a real film has, and the composition may really crystallise or unmix. VASP then calculated the cells in r²SCAN+rVV10 at one k-point, without spin. A cell counts as relaxed if no force is over 0.15 eV/Å. A learned potential proposes how the ions follow a strain or a field, and directions in which it slides are pinned. That can leave one cell's modulus a fifth too high. The moduli are Voigt's averages, an upper bound. Neighbours are counted within 0.4 Å of the sum of their covalent radii but not across four-membered rings, and their means are over the atoms other than hydrogen. The mean bond length averages each kind of bond's median, and leaves out bonds to hydrogen. The formation energy is from the elements' crystals and molecules, whose runs had their own cutoff and k-meshes, with no correction. The electrons' responses are plain r²SCAN's. The spectrum is of independent electrons on a finer mesh, with the empty bands raised by HSE06's shift. The index is at 633 nm, from ε∞ in a finite field, with that spectrum's dispersion. A defect's absorption can pull a cell's index below √ε∞.", "check_against_measurements": {"summary": "Against measurements on deposited films, at their measured densities, this method's mean error, and its root-mean-square error in a change, were: Young's modulus 15% high and 31% (9 cases, and 4 with no value); index 31% high and 76% (10 cases, and 7 with no value); dielectric constant κ 4% low and 23% (13 cases, and 1 with no value). Over amorphous materials of all sorts, they were 1% high and 2% for 50 bond lengths, and 1% high and 13% for 53 coordination numbers. The index did no better than predicting no change. No formation energy or thermal conductivity was compared.", "properties": {"Young's modulus": {"bar": "missed, with an error in a change of 31%, against a bar of 22% and 143% for predicting no change", "least_change_taken_as_resolved": "37%"}, "dielectric constant κ": {"bar": "missed, with an error in a change of 23%, against a bar of 15% and 40% for predicting no change", "least_change_taken_as_resolved": "27%"}, "mean bond length": {"bar": "missed, with an error in a change of 2.7% among films, against a bar of 2% and 22% for predicting no change", "least_change_taken_as_resolved": "4%"}, "mean coordination number": {"bar": "missed, with an error in a change of 13% (15% among films), against a bar of 10% and 69% for predicting no change", "least_change_taken_as_resolved": "17%"}}, "failed": {"refractive index": "an error in a change of 76%, against a bar of 3.5% and 18% for predicting no change"}}, "atoms_in_the_cell": {"C": 38, "H": 6, "Si": 58}, "density_g_per_cm3": 2.329, "youngs_modulus_gpa": 161.909, "mean_coordination": 3.896, "mean_bond_length_angstrom": 2.02, "formation_energy_ev_per_atom": 0.216, "pressure_gpa": -8.194, "static_dielectric_constant": 11.61, "refractive_index": 3.092, "bulk_modulus_gpa": 74.927, "shear_modulus_gpa": 71.022, "electronic_dielectric_constant": 8.496, "hse06_gap_between_levels_at_gamma_ev": 1.117, "failures": [], "structure_from_the_learned_potential": {"cubic_cell_side_angstrom": 11.425, "positions_angstrom": {"C": [[1.748, 6.62, 10.827], [2.14, 9.547, 6.128], [7.58, 7.573, 4.906], [6.544, 3.978, 0.527], [6.158, 9.294, 2.248], [4.681, 10.201, 8.044], [6.121, 0.916, 8.872], [3.949, 7.509, 9.304], [10.584, 8.381, 5.566], [6.785, 6.997, 7.874], [10.514, 5.104, 9.766], [6.594, 9.307, 10.0], [4.766, 6.647, 1.085], [9.549, 11.246, 5.267], [7.537, 9.989, 6.831], [7.219, 1.837, 6.37], [4.58, 4.694, 10.261], [7.261, 0.188, 3.858], [4.002, 5.217, 7.207], [0.622, 8.352, 2.503], [7.418, 6.25, 10.716], [10.134, 6.198, 3.853], [3.453, 8.246, 3.399], [4.833, 7.956, 6.229], [9.337, 3.985, 1.742], [7.493, 6.359, 2.495], [7.609, 3.95, 8.714], [9.494, 7.702, 9.437], [0.982, 6.968, 7.768], [9.157, 9.114, 2.814], [2.16, 5.515, 2.373], [1.783, 3.993, 9.003], [9.491, 5.814, 6.961], [2.047, 6.787, 5.162], [4.853, 5.663, 4.127], [7.033, 4.778, 5.695], [10.002, 6.935, 0.878], [4.334, 10.688, 4.862]], "H": [[3.938, 9.976, 10.637], [4.902, 0.29, 2.434], [6.02, 0.97, 9.966], [3.311, 1.096, 9.011], [3.749, 9.172, 0.945], [1.732, 9.061, 9.419]], "Si": [[10.571, 8.142, 3.605], [5.088, 4.53, 5.684], [7.148, 2.073, 3.48], [4.692, 3.718, 0.54], [11.354, 0.105, 4.986], [7.221, 9.827, 0.402], [0.912, 4.886, 10.411], [10.561, 6.501, 8.361], [1.084, 3.623, 7.292], [0.796, 10.369, 2.948], [10.917, 4.568, 4.307], [7.524, 8.218, 3.093], [7.391, 2.07, 8.203], [6.562, 5.956, 0.949], [1.909, 7.121, 3.251], [9.251, 8.769, 0.937], [3.88, 0.912, 5.74], [2.793, 9.857, 4.202], [7.754, 0.163, 5.689], [8.661, 0.771, 0.259], [9.375, 6.917, 5.435], [6.761, 5.987, 4.242], [7.873, 2.942, 1.348], [5.605, 2.321, 5.305], [4.547, 8.369, 1.892], [9.388, 1.271, 9.384], [3.988, 5.339, 2.332], [1.012, 8.033, 6.176], [7.675, 5.391, 7.351], [3.773, 6.399, 10.864], [3.928, 7.161, 4.814], [9.61, 9.869, 6.529], [3.506, 4.356, 8.814], [6.596, 4.623, 10.182], [4.853, 6.857, 7.768], [4.024, 9.576, 6.451], [9.275, 5.777, 2.22], [4.67, 9.21, 9.618], [1.249, 4.323, 1.374], [10.481, 0.64, 1.959], [10.193, 4.053, 6.601], [7.521, 7.69, 9.475], [8.112, 3.188, 5.376], [0.36, 7.658, 0.567], [6.734, 8.263, 6.382], [9.349, 6.283, 10.713], [9.554, 3.636, 9.002], [6.546, 10.5, 8.421], [10.513, 9.057, 10.327], [2.013, 7.618, 9.235], [1.123, 10.958, 6.923], [2.035, 5.641, 6.635], [1.597, 1.644, 5.97], [4.395, 0.614, 8.103], [10.828, 3.127, 2.337], [9.005, 10.93, 3.461], [5.649, 10.817, 3.362], [10.7, 10.731, 8.52]]}}, "structure_relaxed_by_dft": {"cubic_cell_side_angstrom": 11.425, "positions_angstrom": {"C": [[1.71, 6.646, 10.84], [2.157, 9.545, 6.117], [7.649, 7.531, 4.917], [6.411, 3.942, 0.587], [6.171, 9.283, 2.28], [4.657, 10.196, 8.044], [6.083, 0.904, 8.892], [3.934, 7.508, 9.317], [10.61, 8.364, 5.554], [6.782, 6.99, 7.891], [10.475, 5.107, 9.777], [6.557, 9.303, 10.016], [4.699, 6.66, 1.146], [9.56, 11.226, 5.273], [7.529, 9.969, 6.838], [7.208, 1.824, 6.4], [4.489, 4.711, 10.31], [7.267, 0.197, 3.868], [3.992, 5.218, 7.215], [0.644, 8.445, 2.439], [7.383, 6.237, 10.759], [10.343, 6.247, 3.746], [3.462, 8.274, 3.414], [4.851, 7.934, 6.231], [9.332, 3.966, 1.73], [7.51, 6.335, 2.53], [7.548, 3.951, 8.752], [9.454, 7.7, 9.433], [0.971, 6.975, 7.762], [9.171, 9.143, 2.8], [1.98, 5.406, 2.51], [1.721, 4.023, 8.924], [9.506, 5.765, 6.947], [2.02, 6.789, 5.127], [4.855, 5.668, 4.159], [7.034, 4.75, 5.721], [9.972, 6.951, 0.869], [4.359, 10.681, 4.869]], "H": [[3.886, 9.988, 10.637], [4.904, 0.287, 2.432], [5.983, 0.92, 9.99], [3.265, 1.125, 8.977], [3.764, 9.244, 0.974], [1.727, 9.098, 9.38]], "Si": [[10.599, 8.17, 3.565], [5.084, 4.522, 5.714], [7.191, 2.093, 3.543], [4.483, 3.835, 0.627], [11.384, 0.042, 5.007], [7.189, 9.804, 0.425], [0.87, 4.886, 10.378], [10.534, 6.489, 8.359], [1.044, 3.628, 7.169], [0.849, 10.43, 2.906], [0.433, 4.931, 3.663], [7.558, 8.204, 3.122], [7.359, 2.068, 8.235], [6.526, 5.948, 0.998], [1.91, 7.235, 3.218], [9.234, 8.781, 0.929], [3.902, 0.914, 5.743], [2.795, 9.888, 4.225], [7.758, 0.152, 5.709], [8.619, 0.752, 0.289], [9.5, 6.819, 5.384], [6.789, 5.971, 4.277], [7.813, 2.941, 1.392], [5.61, 2.322, 5.339], [4.549, 8.4, 1.908], [9.361, 1.246, 9.404], [3.959, 5.337, 2.449], [1.009, 8.04, 6.167], [7.67, 5.395, 7.373], [3.73, 6.428, 10.893], [3.93, 7.166, 4.821], [9.613, 9.828, 6.522], [3.453, 4.372, 8.819], [6.532, 4.618, 10.226], [4.86, 6.85, 7.783], [4.046, 9.559, 6.446], [9.31, 5.774, 2.227], [4.633, 9.217, 9.622], [1.505, 4.075, 1.149], [10.469, 0.673, 1.971], [10.101, 3.927, 6.763], [7.495, 7.681, 9.496], [8.153, 3.168, 5.434], [0.333, 7.676, 0.533], [6.767, 8.232, 6.385], [9.322, 6.278, 10.719], [9.517, 3.612, 9.041], [6.531, 10.486, 8.426], [10.492, 9.059, 10.329], [1.988, 7.637, 9.231], [1.127, 10.957, 6.95], [2.019, 5.653, 6.643], [1.612, 1.61, 5.947], [4.366, 0.609, 8.11], [10.872, 3.122, 2.152], [9.003, 10.942, 3.473], [5.66, 10.82, 3.373], [10.681, 10.707, 8.516]]}}, "run_times": ["melt and quenches on learned NEPs in LAMMPS, and an anneal on PET-MAD-S 1.6, 6 runs (102 to 103 atoms): 2,154 to 3,937 s each on 4 vCPUs (Intel Xeon).", "r²SCAN+rVV10 relaxation in VASP, 5 runs (102 to 103 atoms): 386 to 682 s each on 16 vCPUs (AMD EPYC, Intel Xeon).", "r²SCAN response to a field in VASP, 2 runs (102 to 103 atoms): 1,143 to 1,739 s each on 16 vCPUs (Intel Xeon).", "r²SCAN+rVV10 force constants in VASP, 2 runs (102 to 103 atoms): 607 to 1,416 s each on 16 vCPUs (AMD EPYC).", "r²SCAN+rVV10 elastic constants in VASP, 5 runs (102 to 103 atoms): 638 to 1,100 s each on 16 vCPUs (AMD EPYC, Intel Xeon).", "HSE06 levels in VASP, 3 runs (102 to 103 atoms): 93 to 717 s each on 16 vCPUs (AMD EPYC).", "r²SCAN optical spectrum in VASP, 3 runs (102 to 103 atoms): 290 to 540 s each on 16 vCPUs (AMD EPYC, Intel Xeon).", "r²SCAN response to a field in VASP, with no result: 100 s on 16 vCPUs (Intel Xeon)."]}